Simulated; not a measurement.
{"formula": "Te", "space_group": "R-3m", "property": "orbital make-up of the electronic states", "method": {"name": "r²SCAN+rVV10, with Löwdin's projections of the states", "program": "our DFT code", "known_error": "In our tests on 61 crystals, our DFT code and VASP agreed within 0.05 eV on a centre and 1 point on a share nine times in ten, but another choice of orbitals often changes a share by 10 to 60% of itself, and typically moves a centre by 0.1 eV, or by 0.3 for an early metal's d and 0.7 for a metal's p."}, "notes": ["Our DFT code projects the states on free atoms' orbitals, made orthogonal by Löwdin's method, and our own script averages over energy, so counts and shares are approximate.", "A shell's centre is the mean energy of the middle 80% of its filled states, over all its element's atoms, and its marks are the means around their 10% and 90% points. Its count includes its share of the bonds, so a formally empty shell has one too.", "Energies are from the Fermi level, and states are counted down to −17 eV. A shell may have gaps between its marks, so its centre is a mean and needn't be a level. Weight in a distant band can pull a mark far out, and the centre too.", "Densities of states are of both spins, and are converged to about 5%, except beside narrow peaks and in dips. Those at the Fermi level are averaged over about 0.1 eV, so beside a steep edge they take in its tail.", "The rest of the states lies in shells that aren't named, such as most elements' outer s, or in no orbital, as between the atoms.", "These states are calculated without spin–orbit coupling, which would split Te 5p."], "values": {"filled_shells": {"Te 5s": {"electrons_per_atom": 1.9, "centre_eV": -11.63, "lower_mark_eV": -13.4, "upper_mark_eV": -6.8}, "Te 5p": {"electrons_per_atom": 4.0, "centre_eV": -3.41, "lower_mark_eV": -6.8, "upper_mark_eV": -0.8}}, "states_at_the_fermi_level_per_eV_per_atom": 0.54, "mean_states_per_eV_per_atom_in_ranges_from_the_fermi_level": {"−1.5 to 0 eV": 0.55, "−0.3 to 0 eV": 0.54, "0 to 0.3 eV": 0.56, "0 to 1.5 eV": 0.6}, "shares_at_the_fermi_level_percent": {"Te 5p": 92, "Te 5s": 5, "the rest": 3}, "states_at_the_fermi_level_per_eV_per_atom_of_its_element": {"Te 5s": 0.029, "Te 5p": 0.5}}, "structure": {"cell": {"a": 4.53, "c": 5.378}, "sites": [["Te", "3a", 0, 0, 0]], "relaxed_in": "r²SCAN+rVV10", "starting_structure": "a calculated one from the Open Quantum Materials Database"}, "ground_state": {"method": "r²SCAN+rVV10", "program": "our DFT code", "energy_above_hull_meV_per_atom": 67, "magnetic_order": "none"}, "notes_on_the_results": {"notes": ["Within 1.5 eV of the Fermi level the density of states, per eV and atom and averaged over about 0.1 eV, is highest (0.69) at +1.35 eV. Within 1.5 eV of the Fermi level it is lowest (0.54) at −0.10 eV.", "The remaining notes are on the crystal's structure and ground state.", "The crystal lies 67 meV per atom above another structure of this formula, a measured one (COD 9008580) in space group P3_221, whose strongest bonds, judged by their lengths, form chains."]}, "run_times": {"this_property": ["Our DFT code, r²SCAN+rVV10 single point with density of states (1 atom, 11×11×11 k-mesh, 21×21×21 k-mesh for the density of states): 6 s on 4 vCPUs (AMD EPYC)."]}}